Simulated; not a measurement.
{"formula": "SrCu3O4", "space_group": "Cmmm", "property": "magnetic ground state among collinear orders", "method": {"name": "r²SCAN", "program": "dft", "known_error": "On insulators without a U in our tests, it told rightly whether a magnet has a net moment or is an antiferromagnet in 124 of 135, missed measured ordered moments by 0.4 μB on average, and gave an order to 9 of 22 that really have none."}, "notes": ["The moments are spins alone, and a site's is that within a sphere whose radius is about 0.4 of its atom's shortest bond.", "A label such as Cu1 counts that element's sites, in the structure's order."], "caution": "Some of these results are doubtful; see the notes after them.", "structure": {"cell": {"a": 5.468, "b": 10.918, "c": 3.559}, "sites": [["Sr", "2a", 0, 0, 0], ["Cu", "2c", 0.5, 0, 0.5], ["Cu", "4j", 0, 0.249, 0.5], ["O", "8q", 0.2525, 0.126, 0.5]], "relaxed_in": "r²SCAN", "starting_structure": "a calculated one, made by putting other elements into a structure from the Materials Project or the Crystallography Open Database and relaxing it with the learned potential PET-OMat"}, "values": {"magnetic_order": "antiferromagnetic", "kind_of_order_is_decided_in_this_method": true, "net_moment_μB_per_formula_unit": 0.0, "site_moments_μB": {"Cu1": [0.49, -0.49], "Cu2": [0.57, -0.57], "O": [0.08, -0.08]}, "list_of_orders": [{"order": "the ground state's order (spins opposed in none of the Cu2–Cu2 pairs at 2.73 Å, all of the Cu1–Cu2 pairs at 2.74 Å, all of the Cu1–Cu1 pairs at 3.56 Å and all of the Cu1–Cu2 pairs at 3.86 Å)", "energy_meV_per_magnetic_atom": -1.6}, {"order": "spins opposed in all of the Cu2–Cu2 pairs at 2.73 Å, none of the Cu1–Cu2 pairs at 2.74 Å, all of the Cu1–Cu1 pairs at 3.56 Å and all of the Cu1–Cu2 pairs at 3.86 Å", "energy_meV_per_magnetic_atom": -0.9}, {"order": "spins opposed in none of the Cu2–Cu2 pairs at 2.73 Å, all of the Cu1–Cu2 pairs at 2.74 Å, none of the Cu1–Cu1 pairs at 3.56 Å and all of the Cu1–Cu2 pairs at 3.86 Å", "energy_meV_per_magnetic_atom": 0}]}, "ground_state": {"method": "r²SCAN", "program": "dft", "energy_above_hull_meV_per_atom": 27}, "notes_on_the_results": {"notes": ["By their coarse meshes of k-points, the list's energies can be several meV off.", "Spins are opposed in all of the Cu1–Cu2 pairs at 2.74 Å and in all of the Cu1–Cu1 pairs at 3.56 Å. The pairs that O bridges at over 140° are Cu–O–Cu at 3.86 Å (179°), all opposed.", "This is the lowest state found from 15 collinear starts. The list's distances and energies, per Cu, are from rougher runs with fewer k-points, on the structure relaxed from parallel spins. With the full k-points, and relaxed only where that promised a gain, this state lies 1.6 meV per Cu below the state that parallel spins led to. Some spins of a parallel start turned over by themselves, so there is no relaxed parallel state to compare with. The list leaves out further states, from +0.8 up.", "Without a U, the gap in r²SCAN of a compound with moments on an open d shell can be several times too narrow."]}}